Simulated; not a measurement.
{"formula": "HoGa6", "space_group": "P4/nbm", "property": "plasma frequency and Fermi velocity", "method": {"name": "r²SCAN", "program": "Our DFT code and BoltzTraP2 26.3.1", "known_error": "In our tests on 28 metals, its plasma frequencies missed the measured ones by 13% in the median and were mostly too high, most of all in the magnets Fe and FeSn, at 1.7 and 2.6 times the measured."}, "notes": ["BoltzTraP2 interpolated the bands from 210 irreducible k-points. The sums over the Fermi surface are at 300 K, without spin–orbit coupling. The plasma frequency is Drude's, unscreened. All electrons are taken to have one mean free path λ, which isn't calculated. Correlations that make electrons heavier are left out.", "The remaining notes are on the crystal's structure and ground state.", "Ho is calculated as trivalent, with its 4f electrons held in the core, so their moment and levels are left out. Its PAW file is pslibrary's, regenerated with an added f projector that was set by agreement with VASP."], "values": {"plasma_frequency_eV": 4.62, "rms_fermi_velocity_1e5_m_per_s": 10.3, "resistivity_times_mean_free_path_1e-16_ohm_m2": 25.7, "lowest_plasma_frequency_eV": 3.23, "highest_plasma_frequency_eV": 5.18, "resistivity_times_mean_free_path_along_best_axis_1e-16_ohm_m2": 21.3, "resistivity_times_mean_free_path_along_worst_axis_1e-16_ohm_m2": 44.0}, "structure": {"origin_choice": 2, "cell": {"a": 5.908, "c": 7.48}, "sites": [["Ho", "2c", 0.75, 0.25, 0], ["Ga", "4g", 0.25, 0.25, 0.1615], ["Ga", "8m", 0.0676, 0.9324, 0.3506]], "relaxed_in": "r²SCAN", "starting_structure": "a calculated one from the Materials Project"}, "ground_state": {"method": "r²SCAN", "program": "our DFT code", "energy_above_hull_meV_per_atom": 0, "magnetic_order_without_4f_moments": "none"}, "notes_on_the_results": {"notes": ["The plasma frequency is 5.18 eV in the ab plane and 3.23 along c, with a root mean square of 4.62. On their own k-mesh, these sums have 0.14 states per eV and atom at the Fermi level.", "The resistivity times λ is 21.3 × 10⁻¹⁶ Ω m² in the ab plane and 44.0 along c, with a harmonic mean of 25.7."]}, "run_times": {"this_property": ["Our DFT code, r²SCAN single point with band energies, 5 runs (14 atoms, 192 k-points): from 8 s (bands at 42 k-points) to 32 s (bands at 320 k-points) on 16 vCPUs (AMD EPYC), summing to 92 s.", "BoltzTraP2, band interpolation and Boltzmann transport, 3 runs (14 atoms, 8 bands): from 13 s (210 irreducible k-points) to 19 s (90 irreducible k-points) on 4 vCPUs (AMD EPYC), summing to 51 s.", "Together these used 28 vCPU-minutes."]}}